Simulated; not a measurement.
{"formula": "Ca4Pd3Pt", "space_group": "P4/mmm", "property": "relaxed structure and formation energy", "method": {"name": "r²SCAN", "program": "our DFT code", "known_error": "On alloys and other crystals with few anions or none in our tests, it missed measured formation enthalpies by 0.05 eV per atom and volumes by 1.5% on average. Its competing phases and elements may have used any of our builds. Put on one zero, their energies agreed within 0.13 meV per atom in nine of ten, but about one magnetic run in fifty ended in another state."}, "notes": ["A learned potential took the relaxation's first steps, and DFT finished it. No distortion of lower symmetry was looked for, except any that an order of spins or orbitals brings, so the crystal may be unstable against one.", "The values with spin–orbit coupling rest on a further run, with no atom moved. All the others leave it out. In our tests on six compounds, our DFT code and VASP differed by 0.01 eV per atom on average in the coupling's effect on the formation energy.", "The hull is built from a list of measured and predicted phases of these elements, in the same method. Most of those were relaxed by a learned potential and then loosely by DFT, which in a few left the potential's cell as it was.", "In our tests the cohesive energies of 22 transition metals missed by 0.4 eV per atom on average, and a compound carries its elements' errors in proportion.", "The states at the Fermi level are averaged over about 0.1 eV.", "A label such as Pd1 counts that element's sites, in the structure's order.", "The formation energy is relative to fcc Ca, fcc Pd (ferromagnetic in r²SCAN, unlike the real metal; the moments lower that metal by about 10 meV per Pd atom) and fcc Pt.", "Our list of phases has no other structure of this formula, so none was compared."], "values": {"formation_energy_eV_per_atom": -0.74, "energy_above_hull_meV_per_atom": 14, "cohesive_energy_eV_per_atom": 4.03, "band_gap_eV": 0.0, "states_at_fermi_level_per_eV_per_atom": 0.3, "unenhanced_sommerfeld_coefficient_mJ_per_K2_per_mol_of_atoms": 0.7, "density_g_per_cm3": 6.58, "volume_Å3_per_atom": 21.29, "magnetic_order": "none", "formation_energy_with_spin_orbit_eV_per_atom": -0.719, "band_gap_with_spin_orbit_eV": 0.0, "states_at_fermi_level_with_spin_orbit_per_eV_per_atom": 0.31, "dimensions_of_bonding": 3, "is_polar": false, "nearest_neighbours_Å": {"Ca–Pd": 3.01, "Ca–Pt": 3.01}, "neighbours": {"Ca": "6 Pd (2 at 3.01 and 4 at 3.04 Å), 2 Pt at 3.01 Å and 6 Ca (1 at 3.45, 4 at 3.49 and 1 at 3.54 Å)", "Pd1": "8 Ca at 3.04 Å and 6 Pd at 3.49 Å", "Pd2": "8 Ca at 3.01 Å, 4 Pt at 3.49 Å and 2 Pd at 3.49 Å", "Pd3": "8 Ca at 3.04 Å, 4 Pd at 3.49 Å and 2 Pt at 3.49 Å", "Pt": "8 Ca at 3.01 Å and 6 Pd at 3.49 Å"}, "lowest_mixture_of_other_formulas": [{"formula": "CaPd", "space_group": "Cmcm", "share_of_atoms": 0.5, "formation_energy_eV_per_atom": -0.67, "structure_is_by_analogy": true}, {"formula": "Ca3Pt2", "space_group": "R-3", "share_of_atoms": 0.312, "formation_energy_eV_per_atom": -0.911, "structure_is_from": "the Materials Project"}, {"formula": "CaPd2", "space_group": "Fd-3m", "share_of_atoms": 0.188, "formation_energy_eV_per_atom": -0.716, "structure_is_from": "the Materials Project"}], "energy_above_that_mixture_meV_per_atom": 14}, "structure": {"cell": {"a": 4.938, "c": 6.987}, "sites": [["Ca", "4i", 0, 0.5, 0.2532], ["Pd", "1a", 0, 0, 0], ["Pd", "1b", 0, 0, 0.5], ["Pd", "1c", 0.5, 0.5, 0], ["Pt", "1d", 0.5, 0.5, 0.5]], "relaxed_in": "r²SCAN", "before_relaxation": {"source": "a calculated one from the Alexandria database", "space_group": "P4/mmm", "cell": {"a": 4.96, "c": 7.084}, "sites": [["Ca", "4i", 0, 0.5, 0.2529], ["Pd", "1a", 0, 0, 0], ["Pd", "1b", 0, 0, 0.5], ["Pd", "1c", 0.5, 0.5, 0], ["Pt", "1d", 0.5, 0.5, 0.5]]}}, "notes_on_the_results": {"notes": ["The relaxed crystal is itself among the listed phases, one from Alexandria.", "No lower state came from starting with parallel spins.", "Its electrons could fill whole bands, but these overlap the next by at least 0.75 eV."]}, "run_times": {"relaxation_and_ground_state": ["The learned potential PET-MAD, first guess at the structure, which DFT may not use (8 atoms): 16 s on 4 vCPUs (Intel Xeon).", "Our DFT code, r²SCAN single point, 5 runs (8 atoms): from 8 s (245 k-points, light settings) to 16 s (490 k-points) on 4 vCPUs (AMD EPYC), summing to 60 s.", "Our DFT code, r²SCAN relaxation (8 atoms, 216 k-points, 4 steps): 18 s on 4 vCPUs (AMD EPYC).", "Our DFT code, r²SCAN single point with band energies (8 atoms, 256 k-points, bands at 144 k-points): 21 s on 4 vCPUs (AMD EPYC).", "Our DFT code, r²SCAN single point with density of states (8 atoms, 108 k-points, 864-point k-mesh for the density of states): 15 s on 4 vCPUs (AMD EPYC).", "Our DFT code, r²SCAN+SOC single point with density of states (8 atoms, 108 k-points, 864-point k-mesh for the density of states): 20 s on 16 vCPUs (AMD EPYC).", "Together these used 14 vCPU-minutes."]}}